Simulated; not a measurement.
{"formula": "Ti6In2C", "space_group": "Fm-3m", "property": "magnetic ground state among collinear orders", "method": {"name": "r²SCAN", "program": "dft", "known_error": "On metals with no moment on V to Ni or in an f shell in our tests, it told rightly whether a magnet has a net moment or is an antiferromagnet in 4 of 7, gave moments to 7 of 18 that have no magnetic order, and made weak magnets' moments several times too large. Its competing phases and elements may have used any of our builds. Put on one zero, their energies agreed within 0.13 meV per atom in nine of ten, but about one magnetic run in fifty ended in another state."}, "notes": ["The moments are spins alone, and a site's is that within a sphere whose radius is about 0.4 of its atom's shortest bond.", "The polarisation is averaged over about 0.1 eV.", "r²SCAN can give a metal moments that are too large, or that the real one lacks, and can choose the wrong order."], "caution": "Some of these results are doubtful; see the notes after them.", "structure": {"cell": {"a": 8.427}, "sites": [["Ti", "24e", 0.2524, 0, 0], ["In", "8c", 0.25, 0.25, 0.25], ["C", "4a", 0, 0, 0]], "relaxed_in": "r²SCAN", "starting_structure": "a calculated one from the Alexandria database"}, "values": {"magnetic_order": "ferromagnetic", "kind_of_order_is_decided_in_this_method": true, "net_moment_μB_per_formula_unit": 5.34, "magnetisation_T": 0.42, "site_moments_μB": {"Ti": 0.52, "In": -0.04, "C": -0.07}, "spin_polarisation_at_fermi_level_percent": 2, "list_of_orders": [{"order": "parallel spins", "energy_meV_per_magnetic_atom": 0}, {"order": "spins opposed in none of the Ti–Ti pairs at 2.95 Å, half at 3.01 Å and half at 4.21 Å", "energy_meV_per_magnetic_atom": 21}, {"order": "spins opposed in none of the Ti–Ti pairs at 2.95 Å, none at 3.01 Å and half at 4.21 Å (0.4 μB on only 2/3 of the Ti)", "energy_meV_per_magnetic_atom": 24}, {"order": "spins opposed in half of the Ti–Ti pairs at 2.95 Å, none at 3.01 Å and half at 4.21 Å (0.3 μB on Ti)", "energy_meV_per_magnetic_atom": 27}]}, "ground_state": {"method": "r²SCAN", "program": "dft", "energy_above_hull_meV_per_atom": 30}, "notes_on_the_results": {"notes": ["By their coarse meshes of k-points, the list's energies can be several meV off.", "This is the lowest state found from 12 collinear starts. The list's distances and energies, per Ti, are from rougher runs with fewer k-points, on the structure relaxed from parallel spins. With the two compared states relaxed and with the full k-points, the best other state of short period (spins opposed in 2/3 of the pairs at 2.95 Å, none at 3.01 Å and 2/3 at 4.21 Å) lies 21 meV per Ti higher. An order that turns over less often, as with two layers up and two down, or unevenly, as with one spin in four, lies closer to parallel spins, at +17.3 meV per Ti with the full k-points, but isn't counted as the best other state. The list leaves out further states, from +36 up.", "The best other state has relaxed into a structure that differs from the ground state's by a strain of up to 2.7% and shifts of up to 0.04 Å. A start with parallel spins that is relaxed from there reaches no clearly lower form."]}}